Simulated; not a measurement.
{"formula": "C5H5BBrF4N", "space_group": "C2/c", "property": "band gap", "method": {"name": "HSE06, without phonons or spin–orbit coupling, but for the values that name the coupling", "program": "dft", "known_error": "In our tests on crystals of molecules or rare-gas atoms, HSE06's gap was 2 to 4.6 eV narrower than our G₀W₀'s and 3.8 narrower than one measured band gap, though 0.3 above one edge of absorption."}, "notes": ["Coordinates of k are in the reciprocal axes of the conventional cell."], "structure": {"cell": {"a": 5.141, "b": 22.645, "c": 7.176, "beta": 110.1}, "sites": [["C", "4e", 0, 0.1875, 0.25], ["C", "8f", 0.1316, 0.0964, 0.1446], ["C", "8f", 0.1347, 0.1572, 0.141], ["H", "4e", 0, 0.0232, 0.25], ["H", "8f", 0.2309, 0.0695, 0.0646], ["H", "8f", 0.2402, 0.1795, 0.0544], ["B", "4e", 0, 0.4311, 0.25], ["N", "4e", 0, 0.0683, 0.25], ["Br", "4e", 0, 0.2705, 0.25], ["F", "8f", 0.0008, 0.3954, 0.4091], ["F", "8f", 0.2372, 0.4672, 0.3081]], "relaxed_in": "r²SCAN+rVV10", "starting_structure": "a measured one from the Crystallography Open Database"}, "values": {"band_gap_eV": 4.79, "gap_type": "indirect", "valence_top_at": "Γ", "conduction_bottom_at": "zone-boundary point k = (0.5, 0.5, −0.5)", "least_direct_gap_eV": 4.88, "least_direct_gap_at": "zone-boundary point k = (0.5, 0.5, −0.5)", "band_gap_with_spin_orbit_eV": 4.76}, "ground_state": {"method": "r²SCAN+rVV10", "program": "dft", "energy_above_hull_meV_per_atom": 174, "band_gap_eV": 3.93, "magnetic_order": "none"}, "notes_on_the_results": {"notes": ["The gap with spin–orbit coupling is HSE06's, less the 0.03 eV that the coupling takes from the gap in r²SCAN on this structure.", "The remaining notes are on the crystal's structure and ground state.", "Its volume ends 7% smaller than in the measured structure from which it began. The calculation leaves out thermal and zero-point expansion."]}, "run_times": {"this_property": ["HSE06 single point with band energies (34 atoms, 15 k-points, bands at 5 k-points): 10 s on 16 vCPUs (AMD EPYC).", "r²SCAN single point (34 atoms, 30 k-points): 25 s on 4 vCPUs (Intel Xeon).", "r²SCAN single point (34 atoms, 135 k-points): 8 s on 16 vCPUs (AMD EPYC).", "r²SCAN single point with band energies, 3 runs (34 atoms, 30 k-points): from 6 s (bands at 34 k-points) to 11 s (bands at 87 k-points) on 16 vCPUs (AMD EPYC), summing to 25 s.", "r²SCAN+SOC single point with band energies (34 atoms, 30 k-points, with a search for the band edges over many further k-points): 18 s on 16 vCPUs (AMD EPYC).", "Together these used 18 vCPU-minutes.", "Of these, the runs added for a study of the band edges with spin–orbit coupling (methods run: r²SCAN, r²SCAN+SOC) used 15 vCPU-minutes.", "A calculation may also rest on runs that weren't added for it."]}}